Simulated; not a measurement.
{"formula": "Sc4Rh2PdCu", "space_group": "R-3m", "property": "electric field gradients and quadrupole couplings", "method": {"name": "r²SCAN", "program": "our DFT code", "known_error": "In our tests on 74 crystals, 83 quadrupole couplings of various elements lay typically 10% from the measured ones, and within 25% four times in five, though small ones can be far off."}, "notes": ["The gradients are for atoms at rest. Vzz is the tensor's principal value of largest size. A coupling is the size of eQVzz/h, for the isotope's tabulated quadrupole moment Q (Stone, IAEA, INDC(NDS)-0833, 2021). A site's number counts its element's sites in the structure's order.", "The gradient at Pd is what is left of large parts that cancel. In our repeats of gradients over 0.3 × 10²¹ V/m² that passed our other checks, our DFT code's and VASP's sizes differed by over a quarter at 3 of 36 sites of Pd and 12 of 55 of Pt."], "caution": "Some of these results are doubtful; see the notes after them.", "structure": {"cell": {"a": 4.575, "c": 22.49}, "sites": [["Sc", "6c", 0, 0, 0.1258], ["Sc", "6c", 0, 0, 0.376], ["Rh", "6c", 0, 0, 0.2499], ["Pd", "3a", 0, 0, 0], ["Cu", "3b", 0, 0, 0.5]], "relaxed_in": "r²SCAN", "starting_structure": "a calculated one from the Alexandria database"}, "values": {"sites": {"Sc1": {"Vzz_1e21_V_per_m2": -0.57, "asymmetry": 0.0, "isotope": "45Sc", "quadrupole_coupling_size_MHz": 3.05, "highest_NQR_line_MHz": 0.653}, "Sc2": {"Vzz_1e21_V_per_m2": 0.45, "asymmetry": 0.0, "isotope": "45Sc", "quadrupole_coupling_size_MHz": 2.41, "highest_NQR_line_MHz": 0.517}, "Rh": {"Vzz_1e21_V_per_m2": -0.68, "asymmetry": 0.0}, "Pd": {"Vzz_1e21_V_per_m2": -0.77, "asymmetry": 0.0, "isotope": "105Pd", "quadrupole_coupling_size_MHz": 12.2, "highest_NQR_line_MHz": 3.67}, "Cu": {"Vzz_1e21_V_per_m2": 0.15, "asymmetry": 0.0, "Vzz_axis": "along c (towards a neighbouring Sc)", "isotope": "63Cu", "quadrupole_coupling_size_MHz": 0.807, "highest_NQR_line_MHz": 0.404}}}, "ground_state": {"method": "r²SCAN", "program": "our DFT code", "energy_above_hull_meV_per_atom": 14, "magnetic_order": "none"}, "notes_on_the_results": {"notes": ["By Löwdin's projections, Cu's d orbitals hold 9.71 electrons, and dxy + dx²−y² − (dxz + dyz)/2 − dz² is 0.00, with z along the axis of Vzz. These counts move charge from anions to cations, so they compare only between sites with like neighbours, and to about 0.03 electron. A positive imbalance makes Vzz more positive, but uneven p orbitals, which aren't counted, often outweigh it.", "At Sc1, Sc2, Rh and Pd, a coarser mesh of k-points may change the gradient by up to a quarter, or by 0.04 × 10²¹ V/m² where it is small."]}, "run_times": {"this_property": ["Our DFT code, r²SCAN single point with electric field gradients (8 atoms, 2,916 k-points): 16 s on 16 vCPUs (AMD EPYC).", "Our DFT code, r²SCAN single point with electric field gradients (8 atoms, 1,372 k-points): 28 s on 4 vCPUs (AMD EPYC).", "Our DFT code, r²SCAN single point (8 atoms, 864 k-points): 16 s on 4 vCPUs (AMD EPYC).", "Together these used 7.2 vCPU-minutes."]}}